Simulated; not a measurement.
{"formula": "Mg2Rh3Ge", "space_group": "P-3m1", "property": "electric field gradients and quadrupole couplings", "method": {"name": "r²SCAN", "program": "dft", "known_error": "In our tests on 74 crystals, 83 quadrupole couplings of various elements lay typically 10% from the measured ones, and within 25% four times in five, though small ones can be far off."}, "notes": ["The gradients are for atoms at rest. Vzz is the tensor's principal value of largest size. A coupling is the size of eQVzz/h, for the isotope's tabulated quadrupole moment Q (Stone, IAEA, INDC(NDS)-0833, 2021). A site's number counts its element's sites in the structure's order."], "caution": "Some of these results are doubtful; see the notes after them.", "structure": {"cell": {"a": 4.307, "c": 5.247}, "sites": [["Mg", "2d", "1/3", "2/3", 0.1565], ["Rh", "1a", 0, 0, 0], ["Rh", "2d", "1/3", "2/3", 0.652], ["Ge", "1b", 0, 0, 0.5]], "relaxed_in": "r²SCAN", "starting_structure": "a calculated one from the Open Quantum Materials Database"}, "values": {"sites": {"Mg": {"Vzz_1e21_V_per_m2": 0.02}, "Rh1": {"Vzz_1e21_V_per_m2": 3.07, "asymmetry": 0.0}, "Rh2": {"Vzz_1e21_V_per_m2": -0.7, "asymmetry": 0.0}, "Ge": {"Vzz_1e21_V_per_m2": -0.4, "asymmetry": 0.0, "isotope": "73Ge", "quadrupole_coupling_size_MHz": 1.89, "highest_NQR_line_MHz": 0.315}}}, "ground_state": {"method": "r²SCAN", "program": "dft", "energy_above_hull_meV_per_atom": 0, "magnetic_order": "none"}, "notes_on_the_results": {"notes": ["At Rh1, Rh2 and Ge, a coarser mesh of k-points may change the gradient by up to a quarter, or by 0.04 × 10²¹ V/m² where it is small.", "At Mg the asymmetry comes out as 0.00, with Vzz along c (towards a neighbouring Rh), and 25Mg's coupling and highest NQR line as 0.081 and 0.024 MHz. Only Vzz is given as a value, and it shows only that the gradient is near zero, since in a metal so small a one may be mostly the k-mesh's noise."]}, "run_times": {"this_property": ["r²SCAN single point with electric field gradients (6 atoms, 5,808 k-points): 12 s on 16 vCPUs (AMD EPYC).", "r²SCAN single point with electric field gradients (6 atoms, 2,304 k-points): 19 s on 4 vCPUs (AMD EPYC).", "Together these used 4.5 vCPU-minutes."]}}